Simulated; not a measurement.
{"formula": "Ag2TeSeS2", "space_group": "Cc", "property": "effective masses", "method": {"name": "r²SCAN without spin–orbit coupling or phonons, as the bare bands' conductivity masses, averaged over each edge's carriers at 300 K", "program": "The DFT code and BoltzTraP2 26.3.1", "known_error": "In our tests against HSE06 with spin–orbit coupling, r²SCAN's mean masses were 8% off for the electrons of 12 semiconductors and 13% off for the holes of nine, which were mostly too light."}, "notes": ["A carrier's mass is the harmonic mean over directions.", "The distance to the next band is the least at one k-point, among the states within 0.1 eV of the edge.", "Spin–orbit coupling on its heavy atoms can change the masses markedly.", "The remaining notes are on the crystal's structure and ground state.", "r²SCAN puts Cu's and Ag's filled d levels too high, so such a compound's gap is typically 0.6 to 1.1 eV too narrow, and can close."], "values": {"electron_mass_mₑ": 0.51, "electron_masses_by_direction_mₑ": {"at 4° from [10−1]": 0.37, "along b": 0.39, "at 5° from [101]": 1.7}, "electron_density_of_states_mass_mₑ": 0.78, "effective_density_of_conduction_states_at_300_K_per_cm3": 1.7e+19, "conduction_bottom_at": "Γ", "distance_to_the_next_conduction_band_eV": 0.21, "hole_mass_mₑ": 1.3, "hole_masses_by_direction_mₑ": {"along b": 0.76, "at 15° from [10−1]": 1.4, "at 5° from [101]": 3.3}, "hole_density_of_states_mass_mₑ": 1.6, "effective_density_of_valence_states_at_300_K_per_cm3": 4.9e+19, "valence_top_at": "Γ", "distance_to_the_next_valence_band_eV": 0.18}, "structure": {"cell": {"a": 6.891, "b": 11.704, "c": 7.999, "beta": 114.38}, "sites": [["Ag", "4a", 0, 0.0233, 0], ["Ag", "4a", 0.0438, 0.3038, 0.5671], ["Te", "4a", 0.0245, 0.355, 0.0445], ["Se", "4a", 0.4741, 0.3, 0.7472], ["S", "4a", 0.4052, 0.3791, 0.1931], ["S", "4a", 0.4151, 0.0168, 0.159]], "relaxed_in": "r²SCAN", "starting_structure": "a calculated one from the Open Quantum Materials Database"}, "ground_state": {"method": "r²SCAN", "program": "dft", "energy_above_hull_meV_per_atom": 1, "magnetic_order": "none"}, "run_times": {"this_property": ["r²SCAN single point with band energies, 2 runs (12 atoms, 32 k-points): 12 s (bands at 1 k-point) and 29 s (bands at 55 k-points) on 4 vCPUs (AMD EPYC).", "r²SCAN single point with band energies, 5 runs (12 atoms, 32 k-points): from 18 s (bands at 123 k-points) to 45 s (bands at 320 k-points) on 16 vCPUs (AMD EPYC), summing to 2.9 min.", "BoltzTraP2, band interpolation and Boltzmann transport (12 atoms, 6 bands, 694 irreducible k-points): 34 s on 4 vCPUs (AMD EPYC).", "Together these used 51 vCPU-minutes."]}}